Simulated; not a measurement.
{"formula": "Ca2ScRh4As3", "space_group": "P-4m2", "property": "electric field gradients and quadrupole couplings", "method": {"name": "r²SCAN", "program": "dft", "known_error": "In our tests on 74 crystals, 83 quadrupole couplings of various elements lay typically 10% from the measured ones, and within 25% four times in five, though small ones can be far off."}, "notes": ["The gradients are for atoms at rest. Vzz is the tensor's principal value of largest size. A coupling is the size of eQVzz/h, for the isotope's tabulated quadrupole moment Q (Stone, IAEA, INDC(NDS)-0833, 2021). A site's number counts its element's sites in the structure's order."], "caution": "Some of these results are doubtful; see the notes after them.", "values": {"sites": {"Ca": {"Vzz_1e21_V_per_m2": 0.95, "asymmetry": 0.27, "isotope": "43Ca", "quadrupole_coupling_size_MHz": 0.934, "highest_NQR_line_MHz": 0.199}, "Sc": {"Vzz_1e21_V_per_m2": 1.55, "asymmetry": 0.0, "isotope": "45Sc", "quadrupole_coupling_size_MHz": 8.27, "highest_NQR_line_MHz": 1.77}, "Rh1": {"Vzz_1e21_V_per_m2": -1.69, "asymmetry": 0.0}, "Rh2": {"Vzz_1e21_V_per_m2": 2.18, "asymmetry": 0.0}, "Rh3": {"Vzz_1e21_V_per_m2": 17.3, "asymmetry": 0.19}, "As1": {"Vzz_1e21_V_per_m2": 9.08, "asymmetry": 0.0, "Vzz_axis": "along c", "isotope": "75As", "quadrupole_coupling_size_MHz": 68.3, "highest_NQR_line_MHz": 34.1}, "As2": {"Vzz_1e21_V_per_m2": -7.63, "asymmetry": 0.38, "Vzz_axis": "along c (towards a neighbouring Rh)", "isotope": "75As", "quadrupole_coupling_size_MHz": 57.4, "highest_NQR_line_MHz": 29.4}}}, "structure": {"cell": {"a": 4.063, "c": 10.961}, "sites": [["Ca", "2g", 0, 0.5, 0.2643], ["Sc", "1a", 0, 0, 0], ["Rh", "1c", 0.5, 0.5, 0.5], ["Rh", "1d", 0, 0, 0.5], ["Rh", "2g", 0, 0.5, 0.8501], ["As", "1b", 0.5, 0.5, 0], ["As", "2g", 0, 0.5, 0.6309]], "relaxed_in": "r²SCAN", "starting_structure": "a calculated one from the Alexandria database"}, "ground_state": {"method": "r²SCAN", "program": "dft", "energy_above_hull_meV_per_atom": 39, "magnetic_order": "none"}, "notes_on_the_results": {"notes": ["By Löwdin's projections, As1's p orbital along the axis of Vzz holds 1.23 electrons, and the two across it 1.32 each on average; As2's p orbital along the axis of Vzz holds 1.25 electrons, and the two across it 1.20 each on average. These counts move charge from anions to cations, so they compare only between sites with like neighbours, and to about 0.03 electron. In our tests an imbalance of under 0.2 electron followed the gradient poorly.", "At Ca, Sc, Rh1, Rh2 and Rh3, a coarser mesh of k-points may change the gradient by up to a quarter, or by 0.04 × 10²¹ V/m² where it is small."]}, "run_times": {"this_property": ["r²SCAN single point with electric field gradients (10 atoms, 2,250 k-points): 31 s on 16 vCPUs (AMD EPYC).", "r²SCAN single point with electric field gradients (10 atoms, 968 k-points): 51 s on 4 vCPUs (AMD EPYC).", "r²SCAN single point (10 atoms, 486 k-points): 49 s on 4 vCPUs (AMD EPYC).", "Together these used 15 vCPU-minutes."]}}